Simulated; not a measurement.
{"formula": "Y2P4O13", "space_group": "C222_1", "property": "Seebeck coefficient against doping and temperature", "of": {"carriers": "holes"}, "method": {"name": "Boltzmann equation at a constant relaxation time, on HSE06's bands with spin–orbit coupling, as our own script fitted them to its levels and r²SCAN's", "program": "The DFT code and BoltzTraP2 26.3.1", "known_error": "In our only tests with gaps over 1 eV in r²SCAN, on three oxides and TiCoSb, whose gaps reach 2.2 eV, it fell short of all 14 measured coefficients, typically by a third. Our checks add no k-points between the lines that a note describes, so a value can occasionally be off by several times what they show, above all where many bands cross near an edge, as in a supercell."}, "notes": ["Each mass is that of one parabolic band with as many holes and the same conductivity or Seebeck coefficient.", "While one sign of carrier conducts, the coefficient depends on how the relaxation time changes with energy, and not on its length. The second set of values has scattering in proportion to the density of states, which in doped crystals missed measurements by more, nearly always falling short, and sometimes had the wrong sign.", "The highest power factor is sought among the dopings of 10¹⁷ to 10²¹ per cm³ that give the coefficient the carriers' own sign, and leave the Fermi level within 0.5 eV of the gap.", "Doping only moves the Fermi level in the static crystal's bands, which is crude at 10²¹ per cm³. Phonon drag and polarons are left out, and whether the crystal can be so doped or so heated isn't calculated.", "The remaining notes are on the crystal's structure and ground state.", "The gap in r²SCAN is typically 20 to 30% too narrow, by our tests."], "caution": "Some of these results are doubtful; see the notes after them.", "values": {"net_doping_per_cm3": [1e+18, 1e+19, 1e+20, 1e+21], "seebeck_coefficient_microvolt_per_K": {"300 K": [699, 501, 304, 115], "600 K": [752, 553, 355, 154], "900 K": [776, 578, 379, 178]}, "seebeck_coefficient_with_scattering_by_density_of_states_microvolt_per_K": {"300 K": [668, 469, 273, 91], "600 K": [732, 534, 336, 139], "900 K": [762, 563, 365, 165]}, "seebeck_coefficient_by_axis_microvolt_per_K": {"a": {"300 K": [701, 503, 305, 114], "600 K": [751, 552, 354, 152], "900 K": [771, 573, 374, 171]}, "b": {"300 K": [702, 505, 314, 172], "600 K": [789, 591, 393, 195], "900 K": [827, 628, 430, 232]}, "c": {"300 K": [682, 484, 286, 97], "600 K": [744, 545, 347, 152], "900 K": [797, 599, 401, 210]}}, "conductivity_over_relaxation_time_1e18_per_ohm_m_s": {"300 K": [0.0062, 0.062, 0.61, 5.3], "600 K": [0.0045, 0.045, 0.45, 4.0], "900 K": [0.0034, 0.034, 0.33, 3.0]}, "conductivity_over_relaxation_time_by_axis_1e18_per_ohm_m_s": {"a": {"300 K": [0.016, 0.16, 1.6, 14], "600 K": [0.012, 0.12, 1.2, 10], "900 K": [0.0087, 0.087, 0.86, 7.6]}, "b": {"300 K": [0.00059, 0.0059, 0.056, 0.52], "600 K": [0.00053, 0.0053, 0.053, 0.52], "900 K": [0.00048, 0.0048, 0.048, 0.47]}, "c": {"300 K": [0.0019, 0.019, 0.18, 1.4], "600 K": [0.0012, 0.012, 0.12, 1.0], "900 K": [0.00093, 0.0093, 0.092, 0.82]}}, "fermi_level_below_the_valence_band_top_eV": {"300 K": [-0.15, -0.09, -0.03, 0.05], "600 K": [-0.36, -0.24, -0.12, 0.02], "900 K": [-0.58, -0.4, -0.22, -0.03]}, "conductivity_mass_in_electron_masses": {"300 K": [4.6, 4.6, 4.6, 5.4], "600 K": [6.2, 6.2, 6.3, 7.1], "900 K": [8.4, 8.4, 8.5, 9.5]}, "seebeck_mass_in_electron_masses": {"300 K": [4.9, 4.9, 4.9, 4.3], "600 K": [3.7, 3.7, 3.6, 3.2], "900 K": [3.0, 3.0, 2.9, 2.6]}, "highest_power_factor_over_relaxation_time_1e10_W_per_m_K2_s": {"300 K": 8.2, "600 K": 10, "900 K": 9.5}, "doping_at_that_power_factor_per_cm3": {"300 K": 5e+20, "600 K": 7e+20, "900 K": 8e+20}, "seebeck_coefficient_at_that_power_factor_microvolt_per_K": {"300 K": 175, "600 K": 191, "900 K": 198}, "gap_of_these_bands_eV": 7.61}, "structure": {"cell": {"a": 7.041, "b": 17.35, "c": 8.588}, "sites": [["Y", "8c", 0.2502, 0.1465, 0.1467], ["P", "8c", 0.2138, 0.4359, 0.2737], ["P", "8c", 0.2407, 0.1594, 0.5008], ["O", "4b", 0, 0.4109, 0.25], ["O", "8c", 0.0789, 0.3518, 0.9032], ["O", "8c", 0.0787, 0.1574, 0.3828], ["O", "8c", 0.2044, 0.0837, 0.6062], ["O", "8c", 0.2092, 0.1162, 0.8962], ["O", "8c", 0.2336, 0.4797, 0.7017], ["O", "8c", 0.244, 0.2278, 0.6067]], "relaxed_in": "r²SCAN", "starting_structure": "a calculated one from the Materials Project"}, "ground_state": {"method": "r²SCAN", "program": "dft", "energy_above_hull_meV_per_atom": 7, "magnetic_order": "none"}, "notes_on_the_results": {"notes": ["The bands are r²SCAN's, corrected by a fit to HSE06's own levels at 34 k-points. Near the edges the fit misses a point that is left out of it by about 1 meV, on average.", "The bands have a gap of 7.61 eV, against a gap of 6.43 eV in r²SCAN with spin–orbit coupling.", "Within 0.3 eV of their top, the valence bands have maxima at Γ (one valley), at the zone-boundary point k = (0, 0, 0.5) (one valley, 0.06 eV lower), at a point near k = (0.35, 0.02, 0) (2 valleys, 0.28 eV lower) and at a point near k = (0.35, 0.98, 0.5) (2 valleys, 0.29 eV lower). Here k is in the reciprocal axes of the conventional cell. Valleys with a barrier of under 15 meV between them count as one. Where two bands cross, the interpolation can make the crossing look like a valley.", "The sums count the calculated bands' states within 1.2 eV of the band edges, with BoltzTraP2's limit on the Fermi function's argument (fd._FD_XMAX) set to 60. For the second set, our script finds the mean squared velocity at each energy in bins of 0.005 meV, on up to eight randomly shifted k-meshes.", "BoltzTraP2 interpolated the bands from 189 k-points that symmetry leaves distinct, and misses further points near the edges by about 1 meV. The crystal's lattice planes lie up to 8.7 Å apart, so each k-point near a band edge was put on a line of 16 across the zone, at right angles to those planes. As a check, the sums were repeated with lines of half as many, and with a Fourier series that is smoother from one line to the next, each time with other random shifts. That changes the given tables of Seebeck coefficients and conductivities by 2% or less, with a coefficient's size taken as at least 86 μV/K and at most 500.", "The values without an axis are for grains of all orientations side by side. It can conduct under 5% as well along b as it does at best, so the coefficient there is of little use.", "The remaining notes are on the crystal's structure and ground state.", "Learned potentials relaxed some other structures of this formula and put them higher, and DFT didn't calculate them, so one may still be lower."]}, "run_times": {"this_property": ["r²SCAN+SOC single point with band energies, 6 runs (38 atoms, 24 k-points): from 19 s (bands at 2 k-points) to 2.1 min (bands at 53 k-points) on 16 vCPUs (AMD EPYC), summing to 5.6 min.", "Gaussian-process model of a hybrid's correction to the bands, 3 runs: 1 to 2 s each on 4 vCPUs (AMD EPYC), summing to 5 s.", "HSE06+SOC single point with band energies, 4 runs (38 atoms, 6 k-points, light settings): from 2.3 min (bands at 6 k-points) to 3.8 min (bands at 9 k-points) on 32 vCPUs (AMD EPYC), summing to 12 min.", "r²SCAN+SOC single point with band energies, 3 runs (38 atoms, 24 k-points): from 3.5 min (bands at 43 k-points) to 4.5 min (bands at 44 k-points) on 16 vCPUs (Intel Xeon), summing to 12 min.", "BoltzTraP2, band interpolation and Boltzmann transport, 3 runs (38 atoms, 56 bands): from 56 s (189 irreducible k-points) to 61 s (111 irreducible k-points) on 4 vCPUs (AMD EPYC), summing to 2.9 min.", "BoltzTraP2, band interpolation and search for valleys (38 atoms, 56 bands, 64 irreducible k-points): 3 s on 4 vCPUs (AMD EPYC).", "Together these used 12 vCPU-hours."]}}